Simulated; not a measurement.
{"material": "amorphous Ta₁O₁.₈₂N₀.₄₅ on Ge", "family": "amorphous insulators on silicon, germanium and other cubic channels", "design": {"channel": "Ge", "host": "Ta", "guest": null, "share": 0.3, "nitrogen": 0.2}, "what": "one periodic stack of amorphous Ta₁O₁.₈₂N₀.₄₅ and Ge(001), with two interfaces", "formula": "Ta38Ge88N20O81", "method": "A stack is periodic, with two abrupt interfaces on Ge(001), and has no native oxide, interlayer, hydrogen or fixed charge. The insulator has just enough extra anions to take the electrons of the faces' cut bonds. The insulator was melted and quenched between the faces by the learned potential PET-MAD, with every mass set to 25 u, under restraints that keep the channel whole, its back bonds free of anions, the anions apart and the film unpolarised. Then r²SCAN relaxed it for up to about eight steps at one k-point, with the channel's inner planes held, and lined up the two sides by the potentials at their atoms. The insulator's edges are medians over 6 cells of the glass alone, which PET-MAD quenched and r²SCAN relaxed. They are from PBE0 with 1/ε∞ of exact exchange, in one snapshot of PET-MAD's zero-point and 300 K vibrations. The channel's edges are HSE06's at r²SCAN's lattice, with the valence edge raised as spin–orbit coupling raises r²SCAN's. The code is our DFT code, but for the channel's lattice and spin–orbit shift and the glass's ε∞, which are VASP's.", "check_against_measurements": {"summary": "This method failed its check, against internal photoemission from one group on 12 channels and photoemission from seven groups on silicon. Between channels, a change in the insulator's conduction edge over the channel's valence edge was 0.68 eV off (root mean square), where 0.5 was allowed and predicting no change gives 0.70. A change of insulator was 0.69 eV off for electrons, against 0.64, and 0.87 for holes, against 0.92. Without silica, both were about twice as far off as predicting no change. Against internal photoemission, the conduction edges of insulators other than silica lay 0.5 eV too low on silicon, on average, and 0.5 eV too high on germanium. Barriers for holes were 0.7 eV too high on average, and Al₂O₃'s and HfO₂'s on silicon 0.9 to 2.3 eV too high. Nine of the alloy channels weren't compared, SiGe among them. The channel's gap, which the barrier for electrons subtracts, is unchecked, as are the density, the permittivity and the bonds.", "properties": {}}, "caveats": ["The potential feels no long-range field, and it sets where the ions near the interface end up, and so the interface's dipole. Melting eight pairs again in r²SCAN moved their mean barriers by up to 0.7 eV, and the standard errors leave that out.", "A stack has a gap if r²SCAN gives it over 0.3 eV at its one k-point. The others are averaged in, and the mean is unsound if they are the majority.", "By our own rule, a cell is partly crystallised if its cations' strongest Bragg peak is over half a perfect crystal's. Glassy ones have 0.15 to 0.4 of it, and some lie between.", "The hybrid's gaps of these glasses can miss those of real films by about 2 eV either way. Silica's is 9.9 eV against a measured 8.9 (Afanas'ev and Stesmans, 2000)."], "this_stack": {"electron_barrier_ev": 1.277, "hole_barrier_ev": 2.28, "r2scan_gap_at_one_k_point_ev": 0.756}, "mean_of_all_stacks": {"electron_barrier_ev": 1.227, "hole_barrier_ev": 2.331, "percent_with_a_gap": 100.0}, "partly_crystallised": false, "strongest_bragg_peak_of_the_cations": 0.231, "mean_atom_of_the_channel_faces": {"bonds_to_insulator_anions": 2.125, "bonds_to_insulator_cations": 0.0, "bonds_along_the_face": 0.125, "share_with_under_four_bonds": 0.0}, "largest_force_left_ev_angstrom": 0.354, "quench_ps": 13.8, "structure_from_learned_potential": {"lattice_angstrom": [[11.361, 0.0, 0.0], [0.0, 11.361, 0.0], [0.0, 0.0, 32.687]], "sites_fractional": [["Ge", 0.0291, 0.0153, 0.4285], ["Ge", 0.2249, 0.2271, 0.4471], ["Ge", 0.9692, 0.4552, 0.4285], ["Ge", 0.2668, 0.7858, 0.4328], ["Ge", 0.4774, 0.9656, 0.441], ["Ge", 0.8059, 0.3035, 0.4256], ["Ge", 0.4823, 0.5639, 0.4504], ["Ge", 0.7104, 0.7298, 0.4495], ["Ge", 0.1289, 0.3596, 0.3921], ["Ge", 0.372, 0.1207, 0.3994], ["Ge", 0.1337, 0.882, 0.3845], ["Ge", 0.3669, 0.6325, 0.3915], ["Ge", 0.6241, 0.3724, 0.3932], ["Ge", 0.872, 0.1212, 0.3929], ["Ge", 0.6147, 0.8614, 0.3945], ["Ge", 0.8681, 0.6313, 0.4004], ["Ge", 0.9992, 0.243, 0.3473], ["Ge", 0.2595, 0.0101, 0.3466], ["Ge", 0.9961, 0.7468, 0.3504], ["Ge", 0.2481, 0.4947, 0.3496], ["Ge", 0.4949, 0.2445, 0.3516], ["Ge", 0.7434, 0.9924, 0.3508], ["Ge", 0.4981, 0.7462, 0.3471], ["Ge", 0.7476, 0.5107, 0.3505], ["Ge", 0.125, 0.125, 0.3041], ["Ge", 0.375, 0.375, 0.3041], ["Ge", 0.125, 0.625, 0.3041], ["Ge", 0.375, 0.875, 0.3041], ["Ge", 0.625, 0.125, 0.3041], ["Ge", 0.875, 0.375, 0.3041], ["Ge", 0.625, 0.625, 0.3041], ["Ge", 0.875, 0.875, 0.3041], ["Ge", 0.0, 0.0, 0.2607], ["Ge", 0.25, 0.25, 0.2607], ["Ge", 0.0, 0.5, 0.2607], ["Ge", 0.25, 0.75, 0.2607], ["Ge", 0.5, 0.0, 0.2607], ["Ge", 0.75, 0.25, 0.2607], ["Ge", 0.5, 0.5, 0.2607], ["Ge", 0.75, 0.75, 0.2607], ["Ge", 0.125, 0.375, 0.2172], ["Ge", 0.375, 0.125, 0.2172], ["Ge", 0.125, 0.875, 0.2172], ["Ge", 0.375, 0.625, 0.2172], ["Ge", 0.625, 0.375, 0.2172], ["Ge", 0.875, 0.125, 0.2172], ["Ge", 0.625, 0.875, 0.2172], ["Ge", 0.875, 0.625, 0.2172], ["Ge", 0.0, 0.25, 0.1738], ["Ge", 0.25, 0.0, 0.1738], ["Ge", 0.0, 0.75, 0.1738], ["Ge", 0.25, 0.5, 0.1738], ["Ge", 0.5, 0.25, 0.1738], ["Ge", 0.75, 0.0, 0.1738], ["Ge", 0.5, 0.75, 0.1738], ["Ge", 0.75, 0.5, 0.1738], ["Ge", 0.125, 0.125, 0.1303], ["Ge", 0.375, 0.375, 0.1303], ["Ge", 0.125, 0.625, 0.1303], ["Ge", 0.375, 0.875, 0.1303], ["Ge", 0.625, 0.125, 0.1303], ["Ge", 0.875, 0.375, 0.1303], ["Ge", 0.625, 0.625, 0.1303], ["Ge", 0.875, 0.875, 0.1303], ["Ge", 0.999, 0.9978, 0.0865], ["Ge", 0.2466, 0.2513, 0.0861], ["Ge", 0.002, 0.4959, 0.0852], ["Ge", 0.254, 0.7456, 0.0863], ["Ge", 0.4941, 0.0014, 0.0881], ["Ge", 0.7492, 0.2518, 0.0866], ["Ge", 0.496, 0.5008, 0.087], ["Ge", 0.7493, 0.7524, 0.087], ["Ge", 0.1312, 0.3772, 0.0385], ["Ge", 0.3538, 0.108, 0.0451], ["Ge", 0.121, 0.8649, 0.0457], ["Ge", 0.3654, 0.61, 0.0413], ["Ge", 0.6199, 0.3777, 0.0447], ["Ge", 0.865, 0.1154, 0.0438], ["Ge", 0.6165, 0.8735, 0.0461], ["Ge", 0.8709, 0.624, 0.0449], ["Ge", 0.9704, 0.2616, 0.0034], ["Ge", 0.2201, 0.9856, 0.9928], ["Ge", 0.0161, 0.7202, 0.0023], ["Ge", 0.2299, 0.516, 0.9852], ["Ge", 0.5035, 0.2253, 0.0104], ["Ge", 0.7108, 0.0179, 0.0016], ["Ge", 0.5143, 0.7261, 0.0051], ["Ge", 0.7399, 0.5132, 0.0], ["Ta", 0.7915, 0.9066, 0.9014], ["N", 0.9947, 0.2543, 0.5432], ["O", 0.516, 0.4928, 0.7873], ["O", 0.4143, 0.1555, 0.5613], ["O", 0.9596, 0.5586, 0.7017], ["Ta", 0.0658, 0.8285, 0.5109], ["O", 0.2096, 0.1965, 0.9107], ["O", 0.699, 0.7602, 0.9063], ["Ta", 0.7286, 0.4292, 0.6033], ["O", 0.9275, 0.3815, 0.881], ["Ta", 0.024, 0.4766, 0.842], ["O", 0.4539, 0.3048, 0.9658], ["Ta", 0.6472, 0.602, 0.9151], ["O", 0.9303, 0.8308, 0.8693], ["O", 0.1634, 0.4854, 0.6391], ["O", 0.1158, 0.0693, 0.7852], ["O", 0.7245, 0.3315, 0.5532], ["O", 0.1009, 0.0817, 0.976], ["O", 0.3516, 0.9392, 0.6061], ["N", 0.5829, 0.0396, 0.473], ["Ta", 0.9659, 0.9187, 0.608], ["O", 0.8304, 0.3025, 0.616], ["Ta", 0.3728, 0.4933, 0.7505], ["Ta", 0.8336, 0.3595, 0.9268], ["O", 0.0311, 0.4995, 0.5637], ["O", 0.4185, 0.5339, 0.6421], ["O", 0.3326, 0.0464, 0.9602], ["N", 0.3819, 0.8525, 0.4664], ["O", 0.7649, 0.7298, 0.6935], ["O", 0.6202, 0.3942, 0.646], ["O", 0.95, 0.6047, 0.8694], ["N", 0.7203, 0.0027, 0.8624], ["N", 0.7722, 0.5156, 0.9409], ["N", 0.5768, 0.7272, 0.6268], ["N", 0.294, 0.7464, 0.6542], ["Ta", 0.2886, 0.5167, 0.6028], ["N", 0.1839, 0.5167, 0.8558], ["O", 0.7848, 0.5504, 0.5221], ["Ta", 0.6667, 0.8372, 0.6544], ["O", 0.2473, 0.439, 0.5512], ["O", 0.0376, 0.3259, 0.8078], ["O", 0.2835, 0.871, 0.8204], ["O", 0.4491, 0.6084, 0.7177], ["N", 0.621, 0.6054, 0.4771], ["O", 0.9576, 0.5514, 0.796], ["O", 0.0927, 0.7353, 0.8121], ["Ta", 0.0672, 0.8508, 0.9159], ["O", 0.482, 0.1507, 0.9031], ["N", 0.3127, 0.1164, 0.8415], ["O", 0.5357, 0.7393, 0.7915], ["O", 0.7896, 0.7327, 0.5721], ["Ta", 0.4738, 0.0424, 0.6027], ["O", 0.5982, 0.984, 0.6376], ["O", 0.9113, 0.7625, 0.7639], ["N", 0.7187, 0.8149, 0.4978], ["O", 0.9625, 0.7777, 0.955], ["O", 0.3691, 0.6621, 0.8744], ["Ta", 0.4034, 0.2475, 0.8176], ["O", 0.7841, 0.094, 0.5296], ["O", 0.5044, 0.7482, 0.5384], ["O", 0.9792, 0.695, 0.5192], ["N", 0.2455, 0.2814, 0.4992], ["Ta", 0.3262, 0.7751, 0.925], ["O", 0.0945, 0.5951, 0.9843], ["N", 0.4003, 0.359, 0.871], ["O", 0.5142, 0.4963, 0.9224], ["O", 0.468, 0.1777, 0.6429], ["O", 0.9157, 0.08, 0.6034], ["Ta", 0.4491, 0.6932, 0.6662], ["Ta", 0.9422, 0.6343, 0.5744], ["Ta", 0.6274, 0.6068, 0.8033], ["O", 0.8324, 0.8771, 0.6385], ["Ta", 0.0967, 0.4653, 0.6926], ["O", 0.381, 0.9093, 0.8933], ["N", 0.3773, 0.3598, 0.601], ["O", 0.3778, 0.5892, 0.4916], ["Ta", 0.5179, 0.8691, 0.7541], ["O", 0.3263, 0.3645, 0.7884], ["N", 0.293, 0.6671, 0.5734], ["Ta", 0.5144, 0.3138, 0.9129], ["O", 0.2147, 0.8534, 0.5418], ["N", 0.0291, 0.4421, 0.4783], ["O", 0.5709, 0.2091, 0.8213], ["O", 0.6454, 0.5536, 0.8594], ["O", 0.1881, 0.7335, 0.4777], ["O", 0.3728, 0.1466, 0.7695], ["O", 0.1567, 0.9901, 0.8956], ["O", 0.7297, 0.565, 0.7594], ["O", 0.8517, 0.3679, 0.9889], ["Ta", 0.4619, 0.3419, 0.6514], ["Ta", 0.3475, 0.733, 0.52], ["O", 0.3143, 0.6232, 0.7879], ["O", 0.9544, 0.2372, 0.9453], ["Ta", 0.0676, 0.123, 0.9189], ["Ta", 0.6659, 0.4338, 0.5064], ["Ta", 0.3362, 0.0672, 0.9022], ["O", 0.4047, 0.3758, 0.7049], ["N", 0.0446, 0.7393, 0.6026], ["Ta", 0.6723, 0.9787, 0.5142], ["O", 0.3648, 0.9274, 0.752], ["Ta", 0.2794, 0.0246, 0.7922], ["Ta", 0.371, 0.3053, 0.5415], ["O", 0.6173, 0.1371, 0.9883], ["O", 0.8388, 0.5445, 0.6141], ["O", 0.98, 0.9196, 0.5498], ["O", 0.7362, 0.96, 0.9526], ["O", 0.6174, 0.5269, 0.5667], ["N", 0.622, 0.9847, 0.7756], ["N", 0.5481, 0.8243, 0.7], ["Ta", 0.9243, 0.7133, 0.8241], ["O", 0.1167, 0.9417, 0.6295], ["O", 0.0612, 0.3201, 0.7038], ["O", 0.2329, 0.4225, 0.9395], ["O", 0.9966, 0.9063, 0.4666], ["O", 0.8383, 0.1461, 0.7941], ["Ta", 0.093, 0.3797, 0.5242], ["Ta", 0.6859, 0.0856, 0.8138], ["O", 0.2119, 0.507, 0.7298], ["Ta", 0.6654, 0.6822, 0.5394], ["O", 0.7505, 0.3237, 0.4767], ["Ta", 0.862, 0.2009, 0.568], ["Ta", 0.3104, 0.4976, 0.8939], ["O", 0.9969, 0.1465, 0.8621], ["Ta", 0.2188, 0.8095, 0.6077], ["O", 0.1696, 0.7489, 0.8872], ["N", 0.2002, 0.8483, 0.9575], ["O", 0.6263, 0.6367, 0.9806], ["O", 0.5066, 0.369, 0.5189], ["Ta", 0.2463, 0.7106, 0.8291], ["O", 0.5471, 0.417, 0.4418], ["Ta", 0.8481, 0.6489, 0.7305], ["O", 0.3091, 0.6137, 0.9451], ["O", 0.6877, 0.301, 0.9095], ["O", 0.9458, 0.9866, 0.92], ["O", 0.5711, 0.9792, 0.5596], ["O", 0.121, 0.1103, 0.4571], ["Ta", 0.9982, 0.1706, 0.8077], ["O", 0.4574, 0.7943, 0.9605], ["O", 0.7599, 0.7121, 0.8214]]}, "structure_after_r2scan": {"lattice_angstrom": [[11.361, 0.0, 0.0], [0.0, 11.361, 0.0], [0.0, 0.0, 32.687]], "sites_fractional": [["Ge", 0.0387, 0.0266, 0.428], ["Ge", 0.2353, 0.2428, 0.4433], ["Ge", 0.972, 0.4584, 0.4263], ["Ge", 0.2747, 0.7941, 0.4321], ["Ge", 0.4895, 0.9737, 0.4375], ["Ge", 0.8048, 0.3119, 0.4224], ["Ge", 0.4903, 0.5666, 0.4456], ["Ge", 0.7175, 0.7338, 0.4432], ["Ge", 0.1315, 0.3676, 0.3897], ["Ge", 0.3777, 0.1263, 0.3989], ["Ge", 0.1364, 0.8866, 0.385], ["Ge", 0.3678, 0.6404, 0.3902], ["Ge", 0.6236, 0.3736, 0.3885], ["Ge", 0.8733, 0.1248, 0.3941], ["Ge", 0.618, 0.8654, 0.3914], ["Ge", 0.8735, 0.6336, 0.3985], ["Ge", 0.0014, 0.2444, 0.3471], ["Ge", 0.2632, 0.0131, 0.3462], ["Ge", 0.9993, 0.7503, 0.3495], ["Ge", 0.2515, 0.4995, 0.3481], ["Ge", 0.4961, 0.2446, 0.3488], ["Ge", 0.7485, 0.9962, 0.3497], ["Ge", 0.4991, 0.7493, 0.3454], ["Ge", 0.7497, 0.5124, 0.3491], ["Ge", 0.125, 0.125, 0.3041], ["Ge", 0.375, 0.375, 0.3041], ["Ge", 0.125, 0.625, 0.3041], ["Ge", 0.375, 0.875, 0.3041], ["Ge", 0.625, 0.125, 0.3041], ["Ge", 0.875, 0.375, 0.3041], ["Ge", 0.625, 0.625, 0.3041], ["Ge", 0.875, 0.875, 0.3041], ["Ge", 0.0, 0.0, 0.2607], ["Ge", 0.25, 0.25, 0.2607], ["Ge", 0.0, 0.5, 0.2607], ["Ge", 0.25, 0.75, 0.2607], ["Ge", 0.5, 0.0, 0.2607], ["Ge", 0.75, 0.25, 0.2607], ["Ge", 0.5, 0.5, 0.2607], ["Ge", 0.75, 0.75, 0.2607], ["Ge", 0.125, 0.375, 0.2172], ["Ge", 0.375, 0.125, 0.2172], ["Ge", 0.125, 0.875, 0.2172], ["Ge", 0.375, 0.625, 0.2172], ["Ge", 0.625, 0.375, 0.2172], ["Ge", 0.875, 0.125, 0.2172], ["Ge", 0.625, 0.875, 0.2172], ["Ge", 0.875, 0.625, 0.2172], ["Ge", 0.0, 0.25, 0.1738], ["Ge", 0.25, 0.0, 0.1738], ["Ge", 0.0, 0.75, 0.1738], ["Ge", 0.25, 0.5, 0.1738], ["Ge", 0.5, 0.25, 0.1738], ["Ge", 0.75, 0.0, 0.1738], ["Ge", 0.5, 0.75, 0.1738], ["Ge", 0.75, 0.5, 0.1738], ["Ge", 0.125, 0.125, 0.1303], ["Ge", 0.375, 0.375, 0.1303], ["Ge", 0.125, 0.625, 0.1303], ["Ge", 0.375, 0.875, 0.1303], ["Ge", 0.625, 0.125, 0.1303], ["Ge", 0.875, 0.375, 0.1303], ["Ge", 0.625, 0.625, 0.1303], ["Ge", 0.875, 0.875, 0.1303], ["Ge", 0.0012, 0.9964, 0.0861], ["Ge", 0.2466, 0.2519, 0.086], ["Ge", 0.0033, 0.4967, 0.0852], ["Ge", 0.2543, 0.7453, 0.0861], ["Ge", 0.4951, 0.0013, 0.088], ["Ge", 0.7507, 0.2522, 0.0866], ["Ge", 0.4963, 0.5016, 0.0863], ["Ge", 0.7482, 0.7539, 0.0867], ["Ge", 0.1338, 0.3799, 0.0374], ["Ge", 0.3587, 0.1125, 0.0449], ["Ge", 0.128, 0.8683, 0.0437], ["Ge", 0.3669, 0.613, 0.0387], ["Ge", 0.6241, 0.3803, 0.044], ["Ge", 0.8709, 0.1191, 0.0429], ["Ge", 0.6185, 0.8782, 0.0438], ["Ge", 0.8752, 0.6282, 0.0447], ["Ge", 0.9737, 0.268, 0.0033], ["Ge", 0.2385, 0.9886, 0.9935], ["Ge", 0.0202, 0.7238, 0.0016], ["Ge", 0.228, 0.519, 0.9836], ["Ge", 0.5081, 0.2285, 0.0108], ["Ge", 0.7158, 0.0267, 0.0017], ["Ge", 0.5174, 0.7294, 0.0024], ["Ge", 0.7479, 0.5128, 0.0008], ["Ta", 0.8084, 0.9153, 0.9028], ["N", 0.0144, 0.2648, 0.541], ["O", 0.5292, 0.5043, 0.7869], ["O", 0.4374, 0.1742, 0.5574], ["O", 0.9743, 0.5651, 0.7036], ["Ta", 0.0853, 0.8419, 0.5135], ["O", 0.2316, 0.1979, 0.9117], ["O", 0.7234, 0.7683, 0.9095], ["Ta", 0.7512, 0.4469, 0.602], ["O", 0.9256, 0.3906, 0.8788], ["Ta", 0.0222, 0.4824, 0.8395], ["O", 0.4509, 0.3018, 0.9657], ["Ta", 0.6453, 0.6209, 0.9205], ["O", 0.9463, 0.8416, 0.869], ["O", 0.1775, 0.506, 0.6362], ["O", 0.1285, 0.0814, 0.7835], ["O", 0.7506, 0.3478, 0.5511], ["O", 0.1192, 0.0846, 0.9757], ["O", 0.373, 0.9599, 0.6036], ["N", 0.601, 0.0467, 0.4684], ["Ta", 0.9835, 0.9378, 0.6064], ["O", 0.8523, 0.3192, 0.6135], ["Ta", 0.3876, 0.4986, 0.7492], ["Ta", 0.8383, 0.3676, 0.9263], ["O", 0.0475, 0.5175, 0.5583], ["O", 0.434, 0.5459, 0.642], ["O", 0.3531, 0.0406, 0.959], ["N", 0.3964, 0.8589, 0.4632], ["O", 0.7853, 0.7362, 0.6932], ["O", 0.6418, 0.4142, 0.6447], ["O", 0.9569, 0.6133, 0.8681], ["N", 0.7347, 0.0059, 0.8627], ["N", 0.7723, 0.5213, 0.9412], ["N", 0.5987, 0.7348, 0.628], ["N", 0.3184, 0.7622, 0.6497], ["Ta", 0.3062, 0.5329, 0.601], ["N", 0.1829, 0.5143, 0.8533], ["O", 0.8037, 0.572, 0.5168], ["Ta", 0.6879, 0.8457, 0.6545], ["O", 0.2604, 0.4469, 0.5509], ["O", 0.0354, 0.3355, 0.8038], ["O", 0.2951, 0.8757, 0.8169], ["O", 0.4574, 0.6235, 0.718], ["N", 0.6344, 0.6026, 0.4697], ["O", 0.9575, 0.5637, 0.794], ["O", 0.1019, 0.7399, 0.8102], ["Ta", 0.0835, 0.8584, 0.9163], ["O", 0.4949, 0.1573, 0.9007], ["N", 0.3288, 0.117, 0.8408], ["O", 0.5422, 0.7509, 0.7926], ["O", 0.8049, 0.7541, 0.5685], ["Ta", 0.4983, 0.0585, 0.5993], ["O", 0.6186, 0.9905, 0.6337], ["O", 0.9198, 0.7764, 0.7646], ["N", 0.7329, 0.8248, 0.4911], ["O", 0.973, 0.7889, 0.9543], ["O", 0.37, 0.6569, 0.8717], ["Ta", 0.4189, 0.2533, 0.8186], ["O", 0.7999, 0.1108, 0.527], ["O", 0.5259, 0.7544, 0.5339], ["O", 0.9862, 0.7134, 0.514], ["N", 0.2611, 0.2993, 0.4955], ["Ta", 0.3384, 0.7718, 0.9215], ["O", 0.0936, 0.5994, 0.981], ["N", 0.407, 0.3636, 0.8715], ["O", 0.5251, 0.4947, 0.9257], ["O", 0.4969, 0.1966, 0.6379], ["O", 0.9315, 0.096, 0.6036], ["Ta", 0.4674, 0.7043, 0.666], ["Ta", 0.9606, 0.6512, 0.5689], ["Ta", 0.6342, 0.6206, 0.8056], ["O", 0.8546, 0.8847, 0.6369], ["Ta", 0.1096, 0.4735, 0.6892], ["O", 0.3948, 0.9079, 0.8917], ["N", 0.4039, 0.3802, 0.5972], ["O", 0.3908, 0.5974, 0.4882], ["Ta", 0.5314, 0.8784, 0.7537], ["O", 0.3458, 0.3707, 0.7881], ["N", 0.3111, 0.68, 0.5702], ["Ta", 0.5214, 0.323, 0.9152], ["O", 0.2422, 0.8725, 0.5406], ["N", 0.0383, 0.4466, 0.4752], ["O", 0.5854, 0.2167, 0.82], ["O", 0.6412, 0.5799, 0.8637], ["O", 0.2043, 0.7437, 0.4791], ["O", 0.3842, 0.157, 0.7692], ["O", 0.1725, 0.997, 0.8965], ["O", 0.7349, 0.5819, 0.7603], ["O", 0.8567, 0.3723, 0.988], ["Ta", 0.4856, 0.3596, 0.6491], ["Ta", 0.3679, 0.7422, 0.5163], ["O", 0.3202, 0.6268, 0.7856], ["O", 0.9689, 0.2481, 0.9449], ["Ta", 0.0851, 0.1328, 0.9203], ["Ta", 0.683, 0.4486, 0.507], ["Ta", 0.3537, 0.0689, 0.9018], ["O", 0.4307, 0.388, 0.7037], ["N", 0.0697, 0.7603, 0.5922], ["Ta", 0.6918, 0.9921, 0.5097], ["O", 0.3805, 0.9396, 0.75], ["Ta", 0.2914, 0.0342, 0.7905], ["Ta", 0.3887, 0.3221, 0.5382], ["O", 0.6197, 0.1419, 0.9869], ["O", 0.8603, 0.5647, 0.6103], ["O", 0.995, 0.9444, 0.5484], ["O", 0.7513, 0.9758, 0.9524], ["O", 0.6436, 0.5382, 0.5638], ["N", 0.6368, 0.9918, 0.7754], ["N", 0.5678, 0.8356, 0.6996], ["Ta", 0.933, 0.726, 0.8244], ["O", 0.1358, 0.9509, 0.6284], ["O", 0.0737, 0.3264, 0.694], ["O", 0.2267, 0.4234, 0.9381], ["O", 0.0245, 0.9222, 0.4689], ["O", 0.8528, 0.1446, 0.7949], ["Ta", 0.1093, 0.3909, 0.5208], ["Ta", 0.6998, 0.0917, 0.8143], ["O", 0.2286, 0.5023, 0.7269], ["Ta", 0.6915, 0.7002, 0.5332], ["O", 0.7497, 0.3381, 0.473], ["Ta", 0.8806, 0.2149, 0.566], ["Ta", 0.3056, 0.4961, 0.8925], ["O", 0.0193, 0.1606, 0.8629], ["Ta", 0.2422, 0.8309, 0.6037], ["O", 0.1821, 0.7577, 0.885], ["N", 0.2191, 0.8473, 0.9561], ["O", 0.6386, 0.6375, 0.9857], ["O", 0.5221, 0.3888, 0.5138], ["Ta", 0.2556, 0.7177, 0.8263], ["O", 0.5239, 0.4187, 0.4293], ["Ta", 0.8623, 0.656, 0.7326], ["O", 0.3087, 0.6118, 0.9427], ["O", 0.6951, 0.3022, 0.9109], ["O", 0.9649, 0.9956, 0.9197], ["O", 0.5888, 0.992, 0.5548], ["O", 0.1266, 0.1314, 0.4529], ["Ta", 0.0107, 0.1775, 0.8081], ["O", 0.4936, 0.7548, 0.9476], ["O", 0.7687, 0.7255, 0.8223]]}, "definitions": "The barrier for holes is the channel's valence edge less the insulator's, and that for electrons is the insulator's conduction edge less the channel's. By our own rule, the glass's valence edge passes over one filled level for every 20 anions, which in oxides usually puts it 0.2 to 0.7 eV under the highest, and with nitrogen can put it further. Its conduction edge passes over up to as many empty levels that are spread over fewer than ten atoms.", "run_times": ["r²SCAN and HSE06 on the channel's crystal in our DFT code (8 atoms): 44 s on 16 vCPUs (Intel Xeon).", "melt, quench and vibrations of the glass with PET-MAD, 6 runs (98 atoms): 875 to 1,927 s each on 4 vCPUs (AMD EPYC, Intel Xeon).", "r²SCAN relaxation of the glass in our DFT code, 6 runs (98 atoms): 231 to 606 s each on 16 vCPUs (AMD EPYC, Intel Xeon).", "levels of the glass in our DFT code, once with HSE06 and twice with dielectric-dependent PBE0, 6 runs (98 atoms): 158 to 317 s each on 16 vCPUs (AMD EPYC).", "melt and quench of the insulator on the channel with PET-MAD, 10 runs (227 atoms): 676 to 1,811 s each on 16 vCPUs (AMD EPYC, Intel Xeon).", "r²SCAN relaxation of the stack in our DFT code, 10 runs (227 atoms): 217 to 669 s each on 16 vCPUs (AMD EPYC, Intel Xeon)."]}